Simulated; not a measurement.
{"formula": "TaV4Fe5", "space_group": "P4/mmm", "property": "magnetocrystalline anisotropy and orbital moments", "method": {"name": "r²SCAN with spin–orbit coupling, in the projected form, by second variation, summed by tetrahedra", "program": "dft", "known_error": "On 20 ferromagnetic metals in our tests, given their measured structures and orders, it had the measured easy direction for 16 and the anisotropy constant within a factor of two for 10, but another order can reverse its sign. r²SCAN has no unique form for spins that can tilt. On 60 random magnets with small cells, in the DFT code but with smearing, older PAW data and coarser k-meshes, the spin–orbit part in its multicollinear form, which we trust less, differed from the projected form's by a median of 21%, and had the other sign for 6. In the projected form, second variation came within 10% of self-consistent runs for 56 of the 58 of those that had both."}, "notes": ["With so heavy an element, second variation can be a third off a self-consistent result.", "The anisotropy is for 0 K, and includes the dipolar energy. We haven't tested the orbital moments against measurements.", "The remaining notes are on the crystal's structure and ground state.", "r²SCAN puts the magnetic metals Cr, Fe and Co too low in energy beside many of their compounds, so one that has been made can seem unstable, most of all where that element is among its competing phases.", "r²SCAN can give a metal moments that are too large, or that the real one lacks, and can choose the wrong order."], "values": {"anisotropy_constant_MJ_per_m3": -0.58, "anisotropy_energy_meV_per_magnetic_atom": -0.052, "easy_plane_at_right_angles_to": "c", "direction_is_clear_of_the_k_point_error": true, "field_that_turns_it_out_of_the_plane_T": 3.4, "spin_magnetisation_T": 0.42, "orbital_moments_μB": {"spins along c": {"Ta": -0.003, "V1": -0.019, "V2": -0.026, "Fe1": 0.045, "Fe2": 0.062, "Fe3": 0.047}, "spins along a": {"Ta": 0.008, "V1": -0.028, "V2": -0.023, "Fe1": 0.046, "Fe2": 0.063, "Fe3": 0.047}}}, "structure": {"cell": {"a": 2.947, "c": 14.966}, "sites": [["Ta", "1a", 0, 0, 0], ["V", "2g", 0, 0, 0.2056], ["V", "2g", 0, 0, 0.4019], ["Fe", "1d", 0.5, 0.5, 0.5], ["Fe", "2h", 0.5, 0.5, 0.1132], ["Fe", "2h", 0.5, 0.5, 0.3045]], "relaxed_in": "r²SCAN", "starting_structure": "a calculated one from the Alexandria database"}, "ground_state": {"method": "r²SCAN", "program": "dft", "energy_above_hull_meV_per_atom": 87, "magnetic_order": "ferrimagnetic"}, "notes_on_the_results": {"notes": ["In the calculated order, spins are opposed in all of the Fe2–V1 pairs at 2.50 Å and in all of the Fe3–V2 pairs at 2.54 Å. An element's sites are numbered as they come in the structure. The real crystal's pattern can be another.", "Spin–orbit coupling is added to the collinear state by second variation. In r²SCAN the spin moments within atomic spheres are Ta −0.20, V1 −1.23, V2 −1.35, Fe1 2.48, Fe2 2.17, Fe3 2.45 μB. The magnetic atoms are taken to be those of V1, V2, Fe1, Fe2 and Fe3.", "The spins lie in the plane at right angles to c. Along c they cost 0.052 meV per magnetic atom more, so K = −0.58 MJ/m³, to within about 0.06 from the k-points and how they are summed.", "In meV per magnetic atom, the energy along a less that along c is made of −0.056 from spin–orbit coupling in second variation with smearing, +0.004 from removing the smearing and +0.000 from the dipolar fields between the atoms (without a sample's shape). Half the change in each element's spin–orbit energy is Ta −0.045, V +0.000, Fe +0.003. That splits what two elements cause together equally between them, and would add up to the first part if second order were exact.", "Orbital moments are means over a site's atoms, projected on orthogonalised (Löwdin) atomic orbitals, in second variation, and positive where parallel to the atom's spin.", "As a magnet it has no easy axis, and so no magnetic hardness.", "The dipolar part is summed over the spin density of the run without spin–orbit coupling. It leaves out each atom's field on itself, taking an atom to be all the points that lie nearest to it.", "In its projected form, r²SCAN sees the spin density only along the direction that is being tested, so a tilt of the spins away from that direction has no exchange field.", "The finest k-mesh has 13,689 points. The directions' energies are summed on it by tetrahedra, which have no smearing but converge more slowly with the k-mesh. The density, the spin and orbital moments and the elements' shares have a Gaussian smearing of 0.1 eV. The PAW data and the cutoff, of 561 eV, are the defaults of the DFT code."]}, "run_times": {"this_property": ["r²SCAN single point (10 atoms, 507 k-points, spin-polarised): 58 s on 4 vCPUs (Intel Xeon).", "NumPy and SciPy, dipolar sum over the spin density: 8 s on 4 vCPUs (Intel Xeon).", "r²SCAN single point with force-theorem magnetic anisotropy, continued from the converged state, 2 runs (10 atoms, 507 k-points, spin-polarised): 12 min (4,056-point k-mesh for the non-self-consistent bands) and 25 min (13,689-point k-mesh for the non-self-consistent bands) on 4 vCPUs (Intel Xeon).", "Together these used 2.5 vCPU-hours."]}}